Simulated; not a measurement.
{"formula": "SrAg2Zn10", "space_group": "Fmmm", "property": "relaxed structure and formation energy", "method": {"name": "r²SCAN", "program": "dft", "known_error": "On alloys and other crystals with few anions or none in our tests, it missed measured formation enthalpies by 0.05 eV per atom and volumes by 1.5% on average. Its competing phases and elements may have used any of our builds. Put on one zero, their energies agreed within 0.13 meV per atom in nine of ten, but about one magnetic run in fifty ended in another state."}, "notes": ["A learned potential took the relaxation's first steps, and DFT finished it. No distortion of lower symmetry was looked for, except any that an order of spins or orbitals brings, so the crystal may be unstable against one.", "The hull is built from a list of measured and predicted phases of these elements, in the same method. Most of those were relaxed by a learned potential and then loosely by DFT, which in a few left the potential's cell as it was.", "In our tests the cohesive energies of 22 transition metals missed by 0.4 eV per atom on average, and a compound carries its elements' errors in proportion.", "The states at the Fermi level are averaged over about 0.1 eV.", "A label such as Zn1 counts that element's sites, in the structure's order.", "The formation energy is relative to fcc Sr (ferromagnetic in r²SCAN, unlike the real metal; the moments lower that metal by about 8 meV per Sr atom), fcc Ag and hcp Zn.", "Our list of phases has no other structure of this formula, so none was compared."], "structure": {"cell": {"a": 5.286, "b": 12.656, "c": 13.016}, "sites": [["Sr", "4a", 0, 0, 0], ["Ag", "8e", 0.25, 0.25, 0], ["Zn", "8d", 0.25, 0, 0.25], ["Zn", "16m", 0, 0.1133, 0.3805], ["Zn", "16m", 0, 0.1782, 0.1802]], "relaxed_in": "r²SCAN", "before_relaxation": {"source": "a calculated one from the Alexandria database", "space_group": "Fmmm", "cell": {"a": 5.495, "b": 12.654, "c": 13.09}, "sites": [["Sr", "4a", 0, 0, 0], ["Ag", "8e", 0.25, 0.25, 0], ["Zn", "8d", 0.25, 0, 0.25], ["Zn", "16m", 0, 0.1104, 0.3831], ["Zn", "16m", 0, 0.1777, 0.1798]]}}, "values": {"formation_energy_eV_per_atom": -0.1, "energy_above_hull_meV_per_atom": 101, "cohesive_energy_eV_per_atom": 1.81, "band_gap_eV": 0.0, "states_at_fermi_level_per_eV_per_atom": 0.37, "unenhanced_sommerfeld_coefficient_mJ_per_K2_per_mol_of_atoms": 0.87, "density_g_per_cm3": 7.3, "volume_Å3_per_atom": 16.75, "magnetic_order": "none", "dimensions_of_bonding": 3, "is_polar": false, "nearest_neighbours_Å": {"Zn–Zn": 2.57, "Ag–Ag": 2.64, "Sr–Zn": 3.25}, "neighbours": {"Sr": "16 Zn (4 at 3.25, 8 at 3.39 and 4 at 3.51 Å) and 4 Ag at 3.43 Å", "Ag": "2 Ag at 2.64 Å, 8 Zn (4 at 2.68 and 4 at 2.84 Å) and 2 Sr at 3.43 Å [icosahedron]", "Zn1": "10 Zn (4 at 2.59, 2 at 2.64 and 4 at 2.77 Å) and 2 Sr at 3.51 Å [icosahedron]", "Zn2": "8 Zn at 2.59 to 3.11 Å, 2 Ag at 2.68 Å and 2 Sr at 3.39 Å [distorted icosahedron]", "Zn3": "11 Zn at 2.57 to 3.21 Å, 2 Ag at 2.84 Å and 1 Sr at 3.25 Å"}, "lowest_mixture_of_other_formulas": [{"formula": "Sr4Zn51", "space_group": "R-3", "share_of_atoms": 0.763, "formation_energy_eV_per_atom": -0.219, "structure_is_from": "the Materials Project"}, {"formula": "SrAg8Zn4", "space_group": "I4/mmm", "share_of_atoms": 0.202, "formation_energy_eV_per_atom": -0.135, "structure_is_from": "OQMD"}, {"formula": "SrAg5", "space_group": "P6/mmm", "share_of_atoms": 0.036, "formation_energy_eV_per_atom": -0.181, "structure_is_from": "the Materials Project"}], "energy_above_that_mixture_meV_per_atom": 101}, "notes_on_the_results": {"notes": ["No lower state came from starting with parallel spins."]}, "run_times": {"relaxation_and_ground_state": ["The learned potential PET-MAD, first guess at the structure, which DFT may not use (13 atoms): 13 s on 4 vCPUs (Intel Xeon).", "r²SCAN single point, 4 runs (13 atoms): from 13 s (160 k-points, light settings) to 34 s (160 k-points, spin-polarised, light settings) on 4 vCPUs, summing to 96 s.", "r²SCAN single point (13 atoms, 384 k-points): 7 s on 16 vCPUs (AMD EPYC).", "r²SCAN relaxation, 2 runs (13 atoms, 6 steps): 13 s (160 k-points) and 81 s (384 k-points) on 16 vCPUs.", "r²SCAN single point with band energies (13 atoms, 256 k-points, bands at 224 k-points): 16 s on 16 vCPUs (AMD EPYC).", "Together these used 38 vCPU-minutes."]}}